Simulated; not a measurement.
{"material": "Hf0.5Zr0.5O2 with Mg on 3.12% of the cation sites, compensating vacancies on 1.56% of the O sites and uncompensated vacancies on 3.12% of the O sites, stress-free", "wanted": "its permittivity, stiffness and piezoelectric constants", "series": ["Hf0.5Zr0.5O2 with 1 Mg on cation sites, 1 anion vacancy and n uncompensated anion vacancies, in a cell of 32 formula units, stress-free: the number n changes", "Fluorite oxides with 1 Mg on cation sites, 1 anion vacancy and 2 uncompensated anion vacancies, in a cell of 32 formula units, stress-free: the host changes", "Hf0.5Zr0.5O2 with 1 X on cation sites, 1 anion vacancy and 2 uncompensated anion vacancies, in a cell of 32 formula units, stress-free: the element X changes"], "method": "Plane-wave PAW DFT in our DFT code, at 0 K, in a neutral periodic cell of 32 formula units, Zr16Hf15MgO61, with a smooth cutoff centred at 570 eV (510 in HSE06). Structures were searched with the learned potential PET-MAD, and relaxed on the forces of r²SCAN+rVV10. The cations are in one fixed quasi-random arrangement. Vacancies and guest anions are on the lowest sites that a search of each stress-free phase found. The search for the tetragonal phase leans against forms in which Hf and Zr lose their eighth bond, so such a form can lie lower. The cell's edges are relaxed and its angles held, but for the monoclinic one. Values in r²SCAN, PBEsol, LDA and HSE06 are each relaxed again in that functional, on its own lattice. Gaps are between the last filled and the first empty level on four k-points that include Γ, after a search for lower electronic states. Optical permittivities and Born charges are by perturbation theory, on k-points that our DFT code refines. The ions' harmonic response, the stiffness and the Berry phases are by finite differences on the k-point (¼, ¼, ¼), and in HSE06 on those four points.", "definitions": "Permittivities are relative and at fixed strain, stiffnesses are at fixed field, and piezoelectric constants are the proper ones. All are those of one domain, with no part from moving walls, hopping defects or a change of phase. Axes 1, 2 and 3 are x, y and z, which lie along or near each cell's a, b and c. In the polar phase a is the long axis, and c points along the polarisation as counted from the fluorite structure. The tetragonal phase has a cell like the fluorite's, and its fourfold axis is that of its largest shift, which is usually a. d33f is along c, with the plane across it clamped. A mean is a third of the trace. The effective polar frequency is that at which one vibration with all the Born charges' strength would give the ions' part of the permittivity. The shifts are means along axis 3, for a field or a strain along it, and linearity is tested only there. Coordinations are Hoppe's effective ones.", "known_errors": ["Mean errors of r²SCAN+rVV10 against measurements at room temperature, with marks that were set beforehand: monoclinic and polar fluorites' static permittivity, 17% on 4 values (mark 25%); bulk yttria-stabilised zirconia's static permittivity, 21% on 4 values (mark 20%) and 44% on 1 change with doping, which misses; doped tetragonal and cubic films' static permittivity, 41% on 6 values (mark 25%), which misses; yttria-stabilised zirconia's optical permittivity, 9% on 1 value (mark 10%).", "For HfO2 and its alloys alone, the sizes were off by these amounts: static permittivity −31 to +145% (8 values).", "For ZrO2 and its alloys alone, the sizes were off by these amounts: static permittivity −11 to +27% (6 values); optical permittivity +9% (1 value).", "Laboratories differ by up to about half on these permittivities. Stiffnesses, piezoelectric constants, strained films and uncompensated vacancies weren't checked against measurements.", "Against denser k-meshes, in one or two doped cells, the semilocal permittivities, stiffnesses and e33 moved by 0.2% at most, and the shears' e by under 2%, but the one k-point splits tetragonal HfO2's two equal principal values by up to 6%.", "In 16 polar cells VASP, along our DFT code's patterns of shifts, differed on average by 2.9% in the ions' part of ε33, 3.7% in e33 and 0.6% in C33.", "In 3 doped hafnias, the standard deviation between two or three quasi-random arrangements was 0 to 2% in the monoclinic phase's mean static permittivity, 1 to 5% in the polar one's, 18 to 39% in the tetragonal one's and 7 to 43% in e33.", "In 5 doped zirconias, the standard deviation between two or three quasi-random arrangements was 0 to 1% in the monoclinic phase's mean static permittivity, 1 to 10% in the polar one's, 2 to 7% in the tetragonal one's and 3 to 32% in e33."], "doubts": ["Some of these results are doubtful; see the notes after them."], "phases": {"polar orthorhombic (Pca2₁)": {"mean_static_permittivity": {"r²SCAN+rVV10": 24.0, "r²SCAN": 24.7, "PBEsol": 25.4, "LDA": 24.1, "HSE06": 23.9}, "static_permittivity_11_22_33": {"r²SCAN+rVV10": [20.5, 25.3, 26.0], "r²SCAN": [21.0, 26.3, 26.9], "PBEsol": [21.9, 27.4, 27.0], "LDA": [20.6, 25.7, 25.9], "HSE06": [20.2, 25.2, 26.4]}, "mean_optical_permittivity": {"r²SCAN+rVV10": 5.17, "r²SCAN": 5.14, "PBEsol": 5.65, "LDA": 5.67, "HSE06": 4.78}, "e33_C_per_m2": {"r²SCAN+rVV10": -1.35, "r²SCAN": -1.14, "PBEsol": -1.27, "LDA": -1.54, "HSE06": -1.02}, "e31_C_per_m2": {"r²SCAN+rVV10": -0.92, "r²SCAN": -1.04, "PBEsol": -0.8, "LDA": -0.58, "HSE06": -0.93}, "e32_C_per_m2": {"r²SCAN+rVV10": -1.25, "r²SCAN": -1.19, "PBEsol": -1.16, "LDA": -1.17, "HSE06": -1.05}, "e15_C_per_m2": {"r²SCAN+rVV10": -0.02, "r²SCAN": -0.04, "PBEsol": 0.0, "LDA": 0.04, "HSE06": -0.02}, "e24_C_per_m2": {"r²SCAN+rVV10": 0.88, "r²SCAN": 0.9, "PBEsol": 0.94, "LDA": 0.92, "HSE06": 0.85}, "d33_pm_per_V": {"r²SCAN+rVV10": -2.7, "r²SCAN": -2.0, "PBEsol": -2.7, "LDA": -3.6, "HSE06": -1.7}, "d31_pm_per_V": {"r²SCAN+rVV10": -1.0, "r²SCAN": -1.9, "PBEsol": -0.7, "LDA": 0.5, "HSE06": -1.8}, "d32_pm_per_V": {"r²SCAN+rVV10": -2.1, "r²SCAN": -1.9, "PBEsol": -2.1, "LDA": -2.0, "HSE06": -1.6}, "d15_pm_per_V": {"r²SCAN+rVV10": -0.2, "r²SCAN": -0.5, "PBEsol": 0.1, "LDA": 0.5, "HSE06": 0.0}, "d24_pm_per_V": {"r²SCAN+rVV10": 11.3, "r²SCAN": 12.1, "PBEsol": 13.2, "LDA": 12.0, "HSE06": 11.5}, "d33f_pm_per_V": {"r²SCAN+rVV10": -3.64, "r²SCAN": -3.07, "PBEsol": -3.57, "LDA": -4.17, "HSE06": -2.64}, "C11_C22_C33_GPa": {"r²SCAN+rVV10": [358, 383, 376], "r²SCAN": [333, 380, 376], "PBEsol": [344, 366, 359], "LDA": [382, 385, 373], "HSE06": [322, 388, 384]}, "C23_C13_C12_GPa": {"r²SCAN+rVV10": [126, 111, 141], "r²SCAN": [124, 101, 128], "PBEsol": [123, 111, 138], "LDA": [134, 130, 158], "HSE06": [123, 93, 122]}, "C44_C55_C66_GPa": {"r²SCAN+rVV10": [79, 80, 116], "r²SCAN": [77, 73, 111], "PBEsol": [73, 75, 110], "LDA": [78, 83, 118], "HSE06": [78, 70, 110]}, "Hill_bulk_and_shear_moduli_GPa": {"r²SCAN+rVV10": [207, 102], "r²SCAN": [198, 98], "PBEsol": [200, 96], "LDA": [220, 102], "HSE06": [194, 99]}, "gap_eV": {"r²SCAN+rVV10": 1.72, "r²SCAN": 1.71, "PBEsol": 1.38, "LDA": 1.34, "HSE06": 2.35}, "lattice_constants_A": {"r²SCAN+rVV10": [5.222, 5.036, 5.063], "r²SCAN": [5.238, 5.048, 5.078], "PBEsol": [5.213, 5.031, 5.057], "LDA": [5.167, 4.993, 5.015], "HSE06": [5.23, 5.042, 5.072]}, "what_explains_them_in_r²SCAN+rVV10": {"volume_per_cation_site_A3": 33.29, "density_g_per_cm3": 8.008, "by_element": {"Mg": {"coordination": 5.7, "bond_A": 2.121, "bader_charge_e": 1.77, "mean_born_charge_e": 2.32, "shift_against_O_pm_per_MV_per_cm": 1.02, "shift_against_O_pm_per_percent_of_strain": -1.6}, "Hf": {"coordination": 6.5, "bond_A": 2.124, "bader_charge_e": 2.66, "mean_born_charge_e": 5.17, "shift_against_O_pm_per_MV_per_cm": 0.87, "shift_against_O_pm_per_percent_of_strain": -1.04}, "Zr": {"coordination": 6.4, "bond_A": 2.141, "bader_charge_e": 2.6, "mean_born_charge_e": 5.15, "shift_against_O_pm_per_MV_per_cm": 0.94, "shift_against_O_pm_per_percent_of_strain": -1.02}, "O": {"coordination": 3.4, "bond_A": 2.133, "bader_charge_e": -1.36, "mean_born_charge_e": -2.66}}, "largest_shear_stress_that_the_held_shape_leaves_GPa": 0.5, "anions'_mean_polar_shift_A": 0.27, "vacancies'_and_guest_anions'_sites": [{"what": "anion vacancy", "bonded_sites": ["Zr", "Zr", "Zr", "Zr"], "nearest_dopant_A": 4.0, "nearest_vacancy_A": 2.8}, {"what": "anion vacancy", "bonded_sites": ["Hf", "Hf", "Hf", "Zr"], "nearest_dopant_A": 5.6, "nearest_vacancy_A": 4.2}, {"what": "anion vacancy", "bonded_sites": ["Hf", "Mg", "Zr"], "nearest_dopant_A": 2.0, "nearest_vacancy_A": 2.8}], "effective_polar_frequency_per_cm": 301, "ions'_part_of_the_permittivity_33": {"linear": 20.9, "between fields of ±1 MV/cm": 21.0}, "with_the_ions_clamped": {"e33_C_per_m2": 0.6, "C33_GPa": 426}, "ions'_part_of_e33_C_per_m2": {"linear": -1.95, "between strains of ±0.5%": -1.95}}}, "tetragonal (P4₂/nmc)": {"mean_static_permittivity": {"r²SCAN+rVV10": 33.6, "r²SCAN": 39.8, "PBEsol": 34.0, "LDA": 31.9, "HSE06": 34.8}, "static_permittivity's_principal_values": {"r²SCAN+rVV10": [20.5, 37.5, 42.7], "r²SCAN": [20.7, 38.4, 60.1], "PBEsol": [22.0, 39.0, 41.1], "LDA": [21.5, 36.4, 37.9], "HSE06": [19.9, 40.0, 44.6]}, "mean_optical_permittivity": {"r²SCAN+rVV10": 5.35, "r²SCAN": 5.32, "PBEsol": 5.95, "LDA": 6.05, "HSE06": 4.92}, "gap_eV": {"r²SCAN+rVV10": 1.09, "r²SCAN": 1.11, "PBEsol": 0.79, "LDA": 0.74, "HSE06": 1.72}, "lattice_constants_A": {"r²SCAN+rVV10": [5.154, 5.069, 5.08], "r²SCAN": [5.173, 5.08, 5.091], "PBEsol": [5.141, 5.063, 5.075], "LDA": [5.089, 5.023, 5.034], "HSE06": [5.165, 5.072, 5.081]}, "share_of_Hf_and_Zr_with_eight_bonds_of_those_that_vacancies_allow": {"r²SCAN+rVV10": 0.52, "r²SCAN": 0.46, "PBEsol": 0.46, "LDA": 0.46, "HSE06": 0.41}, "no_value": {"r²SCAN+rVV10": "It's unstable against some strain, so nothing that rests on its stiffness is given."}, "what_explains_them_in_r²SCAN+rVV10": {"volume_per_cation_site_A3": 33.18, "density_g_per_cm3": 8.034, "by_element": {"Mg": {"coordination": 5.2, "bond_A": 2.118, "bader_charge_e": 1.77, "mean_born_charge_e": 2.32, "shift_against_O_pm_per_MV_per_cm": 1.49}, "Hf": {"coordination": 6.5, "bond_A": 2.129, "bader_charge_e": 2.71, "mean_born_charge_e": 5.25, "shift_against_O_pm_per_MV_per_cm": 1.67}, "Zr": {"coordination": 6.4, "bond_A": 2.15, "bader_charge_e": 2.57, "mean_born_charge_e": 5.11, "shift_against_O_pm_per_MV_per_cm": 1.55}, "O": {"coordination": 3.4, "bond_A": 2.141, "bader_charge_e": -1.37, "mean_born_charge_e": -2.67}}, "largest_shear_stress_that_the_held_shape_leaves_GPa": 0.9, "anions'_mean_tetragonal_shift_along_a_b_c_A": [0.26, 0.01, 0.03], "vacancies'_and_guest_anions'_sites": [{"what": "anion vacancy", "bonded_sites": ["Zr", "Zr", "Zr", "Zr"], "nearest_dopant_A": 4.1, "nearest_vacancy_A": 3.3}, {"what": "anion vacancy", "bonded_sites": ["Hf", "Zr", "Zr", "Zr"], "nearest_dopant_A": 4.3, "nearest_vacancy_A": 4.4}, {"what": "anion vacancy", "bonded_sites": ["Hf", "Hf", "Mg", "Zr"], "nearest_dopant_A": 2.1, "nearest_vacancy_A": 3.3}], "effective_polar_frequency_per_cm": 245, "ions'_part_of_the_permittivity_33": {"linear": 35.9, "between fields of ±1 MV/cm": 37.6}}}, "monoclinic (P2₁/c)": {"mean_static_permittivity": {"r²SCAN+rVV10": 18.6, "r²SCAN": 19.0, "PBEsol": 19.9, "LDA": 19.1, "HSE06": 18.2}, "static_permittivity's_principal_values": {"r²SCAN+rVV10": [15.3, 19.3, 21.3], "r²SCAN": [15.7, 19.7, 21.6], "PBEsol": [16.2, 20.3, 23.0], "LDA": [15.4, 19.4, 22.5], "HSE06": [15.3, 18.7, 20.4]}, "mean_optical_permittivity": {"r²SCAN+rVV10": 5.17, "r²SCAN": 5.11, "PBEsol": 5.77, "LDA": 5.93, "HSE06": 4.69}, "Hill_bulk_and_shear_moduli_GPa": {"r²SCAN+rVV10": [180, 91]}, "gap_eV": {"r²SCAN+rVV10": 0.97, "r²SCAN": 1.01, "PBEsol": 0.66, "LDA": 0.57, "HSE06": 1.6}, "lattice_constants_A": {"r²SCAN+rVV10": [5.276, 5.107, 5.188], "r²SCAN": [5.306, 5.129, 5.187], "PBEsol": [5.276, 5.106, 5.179], "LDA": [5.223, 5.061, 5.145], "HSE06": [5.303, 5.133, 5.172]}, "what_explains_them_in_r²SCAN+rVV10": {"angles_deg": [90.0, 90.0, 99.1], "volume_per_cation_site_A3": 34.51, "density_g_per_cm3": 7.726, "by_element": {"Mg": {"coordination": 5.8, "bond_A": 2.128, "bader_charge_e": 1.77, "mean_born_charge_e": 2.36, "shift_against_O_pm_per_MV_per_cm": 0.63}, "Hf": {"coordination": 6.5, "bond_A": 2.119, "bader_charge_e": 2.68, "mean_born_charge_e": 5.14, "shift_against_O_pm_per_MV_per_cm": 0.52}, "Zr": {"coordination": 6.4, "bond_A": 2.137, "bader_charge_e": 2.56, "mean_born_charge_e": 5.03, "shift_against_O_pm_per_MV_per_cm": 0.53}, "O": {"coordination": 3.4, "bond_A": 2.13, "bader_charge_e": -1.36, "mean_born_charge_e": -2.62}}, "largest_shear_stress_that_the_held_shape_leaves_GPa": 0.6, "vacancies'_and_guest_anions'_sites": [{"what": "anion vacancy", "bonded_sites": ["Hf", "Zr", "Zr"], "nearest_dopant_A": 4.2, "nearest_vacancy_A": 4.0}, {"what": "anion vacancy", "bonded_sites": ["Hf", "Hf", "Zr", "Zr"], "nearest_dopant_A": 6.0, "nearest_vacancy_A": 4.0}, {"what": "anion vacancy", "bonded_sites": ["Hf", "Mg", "Zr"], "nearest_dopant_A": 2.1, "nearest_vacancy_A": 4.2}], "effective_polar_frequency_per_cm": 349, "ions'_part_of_the_permittivity_33": {"linear": 14.1, "between fields of ±1 MV/cm": 14.1}}}}, "changes": {"from": "Hf0.5Zr0.5O2 with Mg on 3.12% of the cation sites and compensating vacancies on 1.56% of the O sites, stress-free", "the polar phase's mean static permittivity": {"r²SCAN+rVV10": 1.1, "r²SCAN": 1.1, "PBEsol": 1.2, "LDA": 1.3, "HSE06": 1.2, "methods_agree_on_the_sign": "yes"}, "the polar phase's e33, in C/m²": {"r²SCAN+rVV10": -0.01, "r²SCAN": 0.07, "PBEsol": 0.0, "LDA": -0.1, "HSE06": 0.17, "methods_agree_on_the_sign": "no"}, "the polar phase's d33 with its plane clamped, in pm/V": {"r²SCAN+rVV10": -0.19, "r²SCAN": 0.04, "PBEsol": -0.17, "LDA": -0.44, "HSE06": 0.36, "methods_agree_on_the_sign": "no"}, "the tetragonal phase's mean static permittivity": {"r²SCAN+rVV10": -28.9, "r²SCAN": -37.0, "PBEsol": -34.9, "LDA": -13.3, "HSE06": -31.6, "methods_agree_on_the_sign": "yes", "note": "In at least one method the other case's tetragonal cell is stable only as it's held."}, "the monoclinic phase's mean static permittivity": {"r²SCAN+rVV10": 0.4, "r²SCAN": 0.4, "PBEsol": 0.8, "LDA": 1.0, "HSE06": 0.3, "methods_agree_on_the_sign": "yes"}}, "r²SCAN+rVV10_structure_of_the_polar_phase": {"cell_A": [[10.444, 0.0, 0.0], [0.0, 10.073, 0.0], [0.0, 0.0, 10.127]], "fractional_positions": {"Mg": "0.9761 0.9769 0.9890", "Hf": "0.9833 0.9889 0.5063; 0.0151 0.7636 0.2501; 0.9844 0.4942 0.4994; 0.0146 0.2561 0.7492; 0.7331 0.7584 0.5015; 0.7334 0.2577 0.5013; 0.5160 0.7584 0.7505; 0.5158 0.7601 0.2526; 0.4867 0.4960 0.9962; 0.4825 0.4913 0.4996; 0.5180 0.2599 0.7491; 0.2626 0.9912 0.2516; 0.2305 0.7633 0.0026; 0.2333 0.7583 0.5004; 0.2569 0.2656 0.9798", "Zr": "0.0150 0.7591 0.7548; 0.9895 0.4878 0.0028; 0.0002 0.2583 0.2525; 0.7677 0.9909 0.7523; 0.7727 0.9914 0.2525; 0.7361 0.7596 0.0033; 0.7668 0.4919 0.7519; 0.7663 0.4966 0.2481; 0.7405 0.2534 0.0025; 0.4825 0.9911 0.0041; 0.4834 0.9905 0.5016; 0.5183 0.2577 0.2509; 0.2609 0.9883 0.7547; 0.2632 0.4947 0.7479; 0.2632 0.4927 0.2451; 0.2315 0.2562 0.4958", "O": "0.8640 0.8517 0.8739; 0.8818 0.8525 0.6250; 0.8673 0.8557 0.3778; 0.8787 0.8546 0.1270; 0.9353 0.5861 0.8177; 0.8159 0.5887 0.5689; 0.9331 0.5950 0.3237; 0.8181 0.5848 0.0659; 0.8705 0.3535 0.8808; 0.8831 0.3537 0.6229; 0.8633 0.3546 0.3684; 0.9304 0.0925 0.8192; 0.8149 0.0891 0.5716; 0.9329 0.0898 0.3359; 0.8655 0.1248 0.0960; 0.6134 0.8941 0.8766; 0.6317 0.8916 0.6269; 0.6172 0.8955 0.3767; 0.6338 0.8965 0.1269; 0.6810 0.6580 0.8207; 0.5657 0.6590 0.5695; 0.6829 0.6648 0.3205; 0.5664 0.6599 0.0741; 0.6128 0.3919 0.8755; 0.6337 0.3941 0.6247; 0.6149 0.3945 0.3761; 0.6439 0.3890 0.1245; 0.6809 0.1573 0.8251; 0.5671 0.1592 0.5735; 0.6834 0.1591 0.3244; 0.5779 0.1512 0.0774; 0.3675 0.8557 0.8760; 0.3816 0.8546 0.6272; 0.3667 0.8543 0.3758; 0.3820 0.8551 0.1263; 0.4339 0.5866 0.8182; 0.3177 0.5902 0.5648; 0.4324 0.5883 0.3162; 0.3138 0.5869 0.0659; 0.3841 0.3556 0.6281; 0.3636 0.3565 0.3706; 0.3925 0.3552 0.1130; 0.4229 0.1061 0.8348; 0.3154 0.0908 0.5735; 0.4306 0.0913 0.3223; 0.3096 0.0936 0.0741; 0.1173 0.8933 0.8784; 0.1324 0.8929 0.6269; 0.1161 0.8939 0.3788; 0.1327 0.8957 0.1290; 0.1841 0.6621 0.8239; 0.0686 0.6581 0.5715; 0.1844 0.6599 0.3204; 0.0706 0.6544 0.0787; 0.1251 0.3932 0.8705; 0.1324 0.3929 0.6190; 0.1108 0.3965 0.3675; 0.1286 0.3556 0.1130; 0.1778 0.1582 0.8279; 0.0672 0.1570 0.5744; 0.1753 0.1581 0.3154"}}, "notes_on_the_results": {"doubts": ["In every method the tetragonal cell has distorted with the cell's own period, and only 41 to 52% of the Hf and Zr that could have eight bonds keep them. That can halve its permittivity.", "In r²SCAN+rVV10 the tetragonal cell would deform if it were wholly free, so its permittivity is only that of a held cell. The other methods weren't tested for that.", "In LDA the monoclinic phase's gap is under 0.6 eV, where a functional's error in the gap can weigh heavily on the responses."]}, "run_times": ["one phase's search with PET-MAD, and its r²SCAN+rVV10 relaxations in our DFT code, 6 runs (95 atoms): 523 to 2,620 s each on 4 vCPUs (AMD EPYC).", "r²SCAN+rVV10 single points in our DFT code with a vacancy on each distinct site, and relaxations with steps from PET-MAD, 3 runs (94 atoms): 2,315 to 2,823 s each on 4 vCPUs (AMD EPYC).", "r²SCAN+rVV10 single points in our DFT code with a vacancy on each distinct site, and relaxations with steps from PET-MAD, 3 runs (93 atoms): 1,966 to 4,513 s each on 8 vCPUs (AMD EPYC, Intel Xeon).", "r²SCAN+rVV10 relaxations and responses to fields and strains, for 3 phases, in our DFT code (93 atoms): 253 s on one H100.", "the phases relaxed again in r²SCAN, in our DFT code, with steps from PET-MAD (93 atoms): 1,623 s on 8 vCPUs (Intel Xeon).", "r²SCAN relaxations and responses to fields and strains, for 3 phases, in our DFT code (93 atoms): 127 s on one H100.", "the phases relaxed again in PBEsol, in our DFT code, with steps from PET-MAD (93 atoms): 1,908 s on 8 vCPUs (Intel Xeon).", "PBEsol relaxations and responses to fields and strains, for 3 phases, in our DFT code (93 atoms): 107 s on one H100.", "the phases relaxed again in LDA, in our DFT code, with steps from PET-MAD (93 atoms): 281 s on 8 vCPUs (AMD EPYC).", "LDA relaxations and responses to fields and strains, for 3 phases, in our DFT code (93 atoms): 96 s on one H100.", "HSE06 relaxations and responses to fields and strains, for 3 phases, in our DFT code (93 atoms): 562 s on one H100."]}